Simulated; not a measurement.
{"reaction": "SeH(SiH3) → Se + SiH4", "what": "Reductive elimination of H–SiH3 from hydrido(silyl)selenium, in the gas", "ligands": {"SiH3": "silyl"}, "about": "Each species is calculated as one uncharged molecule in vacuum, in its lowest form found, whatever its form in a real solid, liquid or vapour. Molecules are chosen to fill series, and some have never been made.", "series": ["Reductive elimination of H–SiH3 from MH(SiH3), in the gas", "Reductive elimination of H–X from SeHX, in the gas"], "method": {"program": "The DFT code, in Gaussian basis sets, with all electrons and scalar relativity (X2C).", "structures": "Shapes, conformers and spins were searched with the learned potential OrbMol-v2. The lowest few of each spin were then relaxed in PBE0-D3(BJ), which also gave the harmonic vibrations. That used x2c-TZVPPall on C and H, and the energies' basis on other atoms.", "energies": "Single points on those structures, each with a search for lower electronic states, in x2c-TZVPPall (quadruple zeta from K on) with added diffuse functions, and with no counterpoise correction. Open shells are unrestricted, and so is a singlet where that lowers it. Each species has the spin that is lowest in ωB97M-V, which is the main method. ωB97M(2) is a double hybrid.", "CCSD(T)": "On restricted Hartree–Fock orbitals, in x2c-TZVPPall, plus MP2's change on going to x2c-QZVPPall with added diffuse functions. Hf to Hg instead have cc-pwCVTZ-PP and cc-pwCVQZ-PP, with core potentials. The valence is correlated, with any shells just under it, and the rest is frozen. It isn't extrapolated to a complete basis.", "thermal_terms": "An ideal gas at 1 bar, of rigid rotors with PBE0-D3(BJ)'s unscaled harmonic vibrations. The entropy of modes under about 100 cm⁻¹ is damped by Grimme's formula. Only one conformer counts, so entropies and free energies of floppy molecules are rough. All the methods share these terms, and the spin–orbit shift.", "charges_and_bond_orders": "Intrinsic charges and spin populations come from the DFT code's own form of intrinsic atomic orbitals, and bond orders are Wiberg–Mayer indices in similar orbitals.", "spin_orbit_coupling": "Only degenerate radicals' first-order lowering is counted, from their PBE0 orbitals, or for a free atom from the DFT code's built-in PBE atom."}, "check_against_measurements": "This reaction counts as unchecked, as the check had too few cases like it. On 16 measured enthalpies of reductive elimination (of H2, CH4, SiH4 or a halogen, mostly from groups 13 and 14), ωB97M-V is off by a mean of 11 kJ/mol (3.7%), and passes the marks that were set beforehand.", "check_of_the_search": "Of 139 random reactions that were searched again, with 2.5 times the effort and other random starts, 0 of 263 species and 2 of 32 saddles came out over 4 kJ/mol lower. The largest fall in a barrier was 41 kJ/mol (13%). The reaction enthalpies moved by a mean of 0.1 kJ/mol (0.04%). That leaves out 1 whose repeat hadn't ended.", "products_less_reactants": {"enthalpy_at_298_K_kJ_per_mol": {"ωB97M-V": 241.7, "PBE0-D3(BJ)": 258.5, "r²SCAN-D4": 257.8, "ωB97M(2)": 250.1, "CCSD(T)": 244.2}, "agreement": "The 5 values agree on its sign. They span 17 kJ/mol, or 7% of ωB97M-V's.", "its_parts_kJ_per_mol": {"ωB97M-V electronic energy": 255.4, "spin–orbit shift": -12.1, "PBE0-D3(BJ) zero-point energy": -4.3, "heating to 298 K": 2.7}, "PBE0-D3(BJ)_entropy_at_298_K_J_per_mol_K": 95, "ωB97M-V_Gibbs_energy_at_1_bar_kJ_per_mol": {"298 K": 213, "500 K": 194, "700 K": 176}, "D3(BJ)_dispersion's_part_of_PBE0's_value_kJ_per_mol": 5.7}, "barrier": {"path": "One step, in the reactant's spin, in which a hydrogen moves from the centre to the ligand, which leaves. No other mechanism was searched, and one may be faster. No saddle in the product's spin was searched, nor the crossing to it, so the real rate may be higher or lower by powers of ten.", "no_result": "The learned potential OrbMol-v2 found a saddle point, but neither PBE0-D3(BJ) nor ωB97M-V gave one from it that joins these reactants and products. That doesn't show that there is none."}, "species": [{"species": "SeH(SiH3)", "name": "hydrido(silyl)selenium", "formula": "H4SeSi", "spin": "singlet", "starts_relaxed": {"by the learned potential": 24, "by DFT, until clearly higher": 3}, "in_PBE0-D3(BJ)": {"bonds_to_the_centre": [{"ligand": "H", "count": 1, "distances_Å": {"Se–H": 1.467}, "bond_order": 0.98, "relaxed_force_constant_N_per_m": 345, "ligand's_intrinsic_charge_e": 0.08}, {"ligand": "SiH3", "count": 1, "distances_Å": {"Se–Si": 2.277}, "bond_order": 1.02, "relaxed_force_constant_N_per_m": 205, "ligand's_intrinsic_charge_e": 0.18}], "angles_degrees": {"H–Se–Si": [93]}, "centre's_charge_e": {"intrinsic": -0.26, "Bader": -0.53}, "dipole_moment_D": 0.8, "highest_filled_level_eV": -7.09, "orbital_gap_eV": 6.53, "zero_point_energy_kJ_per_mol": 85.6, "entropy_at_298_K_J_per_mol_K": 287, "strongest_harmonic_infrared_bands_[cm⁻¹,km/mol]": [[905, 283], [954, 56], [2222, 73], [2231, 88], [2244, 77]], "atoms_Å": "Se 0.000 0.000 0.000; H -0.959 -0.199 1.091; Si -1.058 1.877 -0.738; H -2.451 1.585 -1.159; H -1.076 2.935 0.301; H -0.260 2.325 -1.903"}}, {"species": "Se", "name": "selenium atom", "formula": "Se", "spin": "triplet", "⟨S²⟩_in_ωB97M-V": 2.003, "spins_tried": ["singlet", "triplet"], "electronic_energies_of_other_low_spins_over_this_one_kJ_per_mol": {"broken-symmetry singlet (a mixture of spins, with ⟨S²⟩ = 1.01 in ωB97M-V)": {"ωB97M-V": 37.3, "PBE0-D3(BJ)": 37.9, "r²SCAN-D4": 34.9, "ωB97M(2)": 42.4}}, "in_PBE0-D3(BJ)": {"centre's_intrinsic_spin_population": 2.0, "dipole_moment_D": 0.0, "highest_filled_level_eV": -6.86, "orbital_gap_eV": 2.66, "zero_point_energy_kJ_per_mol": 0.0, "entropy_at_298_K_J_per_mol_K": 177, "atoms_Å": "Se 0.000 0.000 0.000"}}, {"species": "SiH4", "name": "silane", "formula": "H4Si", "smiles": "[SiH4]", "spin": "singlet"}], "run_times": ["search over shapes, conformers and spins, with the learned potential OrbMol-v2, 2 runs (5 to 6 atoms): 10 to 20 s each on 4 vCPUs (AMD EPYC).", "PBE0-D3(BJ) relaxations and vibrations, in the DFT code, 3 runs (1 to 6 atoms): 10 to 89 s each on 4 vCPUs (AMD EPYC).", "single points in four functionals, with PBE0's charges and bond orders, in the DFT code, 4 runs (1 to 6 atoms): 11 to 36 s each on 4 vCPUs (AMD EPYC).", "CCSD(T) in a triple-zeta basis, and MP2 in a quadruple-zeta one, in the DFT code (6 atoms): 10 s on 8 vCPUs (AMD EPYC).", "CCSD(T) in a triple-zeta basis, and MP2 in a quadruple-zeta one, in the DFT code, 2 runs (1 to 5 atoms): 5 to 7 s each on 4 vCPUs (AMD EPYC).", "search for the saddle point, with the learned potential OrbMol-v2 (6 atoms): 81 s on 4 vCPUs (AMD EPYC).", "PBE0-D3(BJ) saddle search and vibrations, in the DFT code (6 atoms): 603 s on 4 vCPUs (AMD EPYC).", "ωB97M-V saddle search, relaxations and vibrations, in the DFT code (6 atoms): 546 s on 4 vCPUs (AMD EPYC)."]}